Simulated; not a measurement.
{"formula": "Mg2Mn3O8", "space_group": "R-3m", "property": "band gap", "method": {"name": "HSE06, without phonons or spin–orbit coupling", "program": "dft", "known_error": "In our tests on 44 magnetic insulators of 3d metals, HSE06 missed the measured gap, mostly an edge of absorption, by 0.7 eV on average, and was usually too wide."}, "notes": ["The least direct gap is taken within one spin.", "HSE06's band edges were sought on its k-mesh, at points where the ground state's bands lie at or near their edges, and where its own levels pointed to a narrower gap. So a place that symmetry doesn't fix is usually taken from those bands, and is only rough.", "Excitations within a partly filled d shell can absorb light far below this gap.", "Coordinates of k are in the reciprocal axes of the conventional cell.", "The remaining notes are on the crystal's structure and ground state.", "r²SCAN+U can choose the wrong magnetic order, or give one to a crystal that really has none."], "values": {"band_gap_eV": 3.59, "gap_type": "indirect", "valence_top_at": "near k = (0.25, 0.25, 0)", "conduction_bottom_at": "near k = (0, 0.45, 0.12)", "least_direct_gap_eV": 3.65, "least_direct_gap_at": "near k = (0.02, 0.4, 0.05)", "sizes_of_the_largest_moments_within_atomic_spheres_μB": {"Mn": 2.65}}, "structure": {"cell": {"a": 5.651, "c": 14.318}, "sites": [["Mg", "6c", 0, 0, 0.3511], ["Mn", "9d", 0.5, 0, 0.5], ["O", "6c", 0, 0, 0.0986], ["O", "18h", 0.1539, 0.8461, 0.2412]], "relaxed_in": "r²SCAN+U (U = 1.7 eV on Mn)", "starting_structure": "a guess, made by putting other elements into another crystal's structure, and relaxing or resizing it with learned potentials"}, "ground_state": {"method": "r²SCAN+U", "program": "dft", "energy_above_hull_meV_per_atom": 0, "band_gap_eV": 2.3, "magnetic_order": "ferromagnetic"}, "notes_on_the_results": {"notes": ["At their nearest, the two edges' k-points lie 0.30 Å⁻¹ apart.", "Both edges belong to the majority spin."]}, "run_times": {"this_property": ["HSE06 single point with band energies (13 atoms, 4×4×4 k-mesh, bands at 3 k-points, spin-polarised): 29 s on 16 vCPUs (AMD EPYC)."]}}